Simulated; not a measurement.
{"formula": "PdAg", "space_group": "P-6m2", "property": "relaxed structure and formation energy", "method": {"name": "r²SCAN", "program": "dft", "known_error": "On alloys and other crystals with few anions or none in our tests, it missed measured formation enthalpies by 0.05 eV per atom and volumes by 1.5% on average. Its competing phases and elements may have used any of our builds. Put on one zero, their energies agreed within 0.13 meV per atom in nine of ten, but about one magnetic run in fifty ended in another state."}, "notes": ["A learned potential took the relaxation's first steps, and DFT finished it. No distortion of lower symmetry was looked for, except any that an order of spins or orbitals brings, so the crystal may be unstable against one.", "The hull is built from a list of measured and predicted phases of these elements, in the same method. Most of those were relaxed by a learned potential and then loosely by DFT, which in a few left the potential's cell as it was.", "In our tests the cohesive energies of 22 transition metals missed by 0.4 eV per atom on average, and a compound carries its elements' errors in proportion.", "The states at the Fermi level are averaged over about 0.1 eV.", "The formation energy is relative to fcc Pd (ferromagnetic in r²SCAN, unlike the real metal; the moments lower that metal by about 10 meV per Pd atom) and fcc Ag.", "The relaxed crystal is itself among the listed phases, one from the Materials Project."], "values": {"formation_energy_eV_per_atom": -0.065, "energy_above_hull_meV_per_atom": 12, "cohesive_energy_eV_per_atom": 3.55, "band_gap_eV": 0.0, "states_at_fermi_level_per_eV_per_atom": 0.49, "unenhanced_sommerfeld_coefficient_mJ_per_K2_per_mol_of_atoms": 1.16, "density_g_per_cm3": 11.13, "volume_Å3_per_atom": 15.99, "magnetic_order": "none", "dimensions_of_bonding": 3, "is_polar": false, "nearest_neighbours_Å": {"Ag–Ag": 2.82, "Pd–Pd": 2.82}, "neighbours": {"Pd": "6 Pd at 2.82 Å and 6 Ag at 2.84 Å [anticuboctahedron]", "Ag": "6 Ag at 2.82 Å and 6 Pd at 2.84 Å [anticuboctahedron]"}, "lowest_mixture_of_other_formulas": [{"formula": "Pd4Ag5", "space_group": "C2/m", "share_of_atoms": 0.9, "formation_energy_eV_per_atom": -0.076, "structure_is_from": "Alexandria"}, {"formula": "Pd", "share_of_atoms": 0.1}], "energy_above_that_mixture_meV_per_atom": 4}, "structure": {"cell": {"a": 2.817, "c": 4.653}, "sites": [["Pd", "1a", 0, 0, 0], ["Ag", "1d", "1/3", "2/3", 0.5]], "relaxed_in": "r²SCAN", "before_relaxation": {"source": "a calculated one from the Materials Project", "space_group": "P-6m2", "cell": {"a": 2.814, "c": 4.679}, "sites": [["Pd", "1a", 0, 0, 0], ["Ag", "1d", "1/3", "2/3", 0.5]]}}, "notes_on_the_results": {"notes": ["The crystal lies 12 meV per atom above another structure of this formula, one from the Materials Project in space group R-3m. That structure has a formation energy of −0.076 eV per atom and 16.0 Å³ per atom, and is listed with 2 atoms in its primitive cell. On its own mesh of k-points, that structure's gap is zero in r²SCAN.", "No lower state came from starting with parallel spins."]}, "run_times": {"relaxation_and_ground_state": ["The learned potential PET-MAD, first guess at the structure, which DFT may not use (2 atoms): 21 s on 4 vCPUs (AMD EPYC).", "r²SCAN single point, 4 runs (2 atoms): from 4 s (320 k-points, spin-polarised) to 10 s (2,025 k-points, spin-polarised, light settings) on 4 vCPUs (Intel Xeon), summing to 29 s.", "r²SCAN relaxation, 2 runs (2 atoms): 15 s (3,564 k-points, 6 steps) and 30 s (8,064 k-points, 5 steps) on 4 vCPUs (Intel Xeon).", "r²SCAN single point with band energies (2 atoms, 1,764 k-points, bands at 468 k-points): 10 s on 4 vCPUs (Intel Xeon).", "Together these used 7.0 vCPU-minutes."]}}